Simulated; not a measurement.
{"formula": "Cu2Ru3O8", "space_group": "C2/m", "property": "altermagnetism and spin splitting", "method": {"name": "r²SCAN+U (U = 3 eV on Cu)", "program": "dft", "known_error": "Its classing of a given order agreed with a second analysis for all 137 antiferromagnets in our tests, so it is as sure as the calculated order and structure."}, "notes": ["The remaining notes are on the crystal's structure and ground state.", "r²SCAN+U can choose the wrong magnetic order, or give one to a crystal that really has none.", "Where Cu is beyond divalent, the gap and the moments can be false: r²SCAN with a U gave both to LaCuO₃, whose films are paramagnetic metals (Wang et al., arXiv:2504.07369, 2025)."], "caution": "The crystal's structure or ground state is in some doubt; see the notes after the results.", "values": {"is_altermagnet": false, "largest_spin_moment_within_a_sphere_μB": 1.08}, "structure": {"cell": {"a": 9.902, "b": 5.577, "c": 5.271, "beta": 101.85}, "sites": [["Cu", "4i", 0.2785, 0, 0.9336], ["Ru", "2a", 0, 0, 0], ["Ru", "4h", 0, 0.2805, 0.5], ["O", "4i", 0.096, 0, 0.3721], ["O", "4i", 0.376, 0, 0.6178], ["O", "8j", 0.1177, 0.241, 0.8612]], "relaxed_in": "r²SCAN+U (U = 3 eV on Cu)", "starting_structure": "a calculated one from the Open Quantum Materials Database"}, "ground_state": {"method": "r²SCAN+U", "program": "dft", "energy_above_hull_meV_per_atom": 117, "magnetic_order": "antiferromagnetic"}, "notes_on_the_results": {"notes": ["In the calculated order, spins are parallel out to 2.85 Å, and opposed in all of the Cu–Cu pairs at 2.96 Å and in all of the Cu–Ru1 pairs at 3.52 Å. That leaves out the Ru atoms with smaller moments. An element's sites are numbered as they come in the structure. The real crystal's pattern can be another.", "It isn't an altermagnet, since a translation takes one spin's atoms to the other's, which makes the two spins' bands the same at every k-point. None of the orders that were searched is one.", "The remaining notes are on the crystal's structure and ground state.", "In its magnetic order, a distortion strains the crystal by up to 1.5% and shifts atoms by up to 0.03 Å, which is averaged out in the structure that is given.", "The crystal has moments on Ru, which has no U, and in our tests on such compounds so narrow a gap in r²SCAN+U was typically a seventh of HSE06's.", "The ground state leaves out spin–orbit coupling, which is strong on Ru, and can change or remove the moments, and with them the order and any gap."]}}